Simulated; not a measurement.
{"material": "amorphous Al₇₆Hf₁₃Zr₁₁ oxynitride with 37% N", "nominal_atomic_percent": {"Al": 32.11, "Hf": 5.49, "N": 21.37, "O": 36.39, "Zr": 4.65}, "how_its_cells_were_made": "The learned potential PET-MAD-S 1.6 cooled 6 melts of about 102 atoms (starting temperature 3400 to 3800 K) at 76 to 83 K/ps, with its pressure corrected to DFT's, to 45% of their starting temperature, and then to 300 K in a few ps. VASP, in r²SCAN+rVV10 without spin, then relaxed each glass's atoms and volume at 0 K. Springs kept the hot anions from pairing. So fast a quench leaves more disorder than a real glass has, and the composition may really crystallise or unmix.", "cell": "Number 2 of 6. One cell's values scatter about the glass's.", "atoms_in_the_cell": {"Al": 34, "Hf": 6, "N": 22, "O": 38, "Zr": 4}, "structure": {"method": "A learned potential's quench, last relaxed in r²SCAN+rVV10 by our DFT code.", "cubic_cell_side_angstrom": 10.625, "positions_angstrom": {"Al": [[2.3, 5.12, 9.35], [3.22, 8.37, 5.54], [8.64, 10.42, 6.78], [6.08, 1.64, 3.63], [3.06, 2.63, 3.67], [5.42, 4.62, 3.46], [0.9, 0.76, 3.02], [8.62, 7.49, 6.81], [5.51, 10.09, 10.18], [9.36, 2.64, 7.06], [0.6, 10.29, 6.12], [6.83, 7.66, 1.04], [4.46, 7.51, 3.0], [9.59, 9.29, 4.42], [3.05, 1.1, 0.87], [8.38, 4.78, 4.83], [8.88, 2.48, 1.56], [4.94, 2.11, 6.39], [0.49, 3.52, 3.71], [3.94, 10.2, 2.69], [7.85, 1.2, 9.49], [10.56, 5.18, 7.58], [5.48, 2.88, 1.43], [3.46, 10.15, 7.82], [5.43, 7.74, 7.85], [8.64, 9.07, 9.58], [6.03, 6.74, 5.57], [0.08, 0.16, 0.28], [0.37, 6.3, 4.82], [9.38, 7.71, 2.31], [5.62, 5.52, 10.18], [1.15, 3.03, 1.18], [7.5, 5.23, 1.79], [1.47, 8.47, 2.68]], "Hf": [[2.76, 5.44, 1.49], [0.53, 8.2, 8.06], [7.26, 4.43, 7.95], [2.03, 2.39, 6.81], [7.54, 10.59, 1.76], [6.02, 9.73, 5.08]], "N": [[9.11, 5.0, 8.64], [3.97, 10.11, 0.74], [10.62, 7.78, 3.69], [4.79, 9.07, 8.87], [3.97, 2.6, 0.4], [2.74, 1.0, 2.78], [10.07, 4.86, 4.24], [3.77, 5.93, 10.23], [4.85, 2.9, 3.23], [7.2, 9.23, 0.2], [2.92, 4.02, 8.02], [5.76, 10.45, 3.12], [7.17, 2.01, 2.15], [3.99, 1.33, 7.79], [4.3, 7.11, 6.48], [8.98, 0.98, 0.36], [10.49, 2.25, 2.43], [2.03, 3.85, 2.66], [2.14, 7.35, 1.38], [3.16, 8.7, 3.63], [1.13, 4.55, 0.1], [9.78, 9.04, 6.43]], "O": [[2.01, 5.78, 5.38], [6.04, 1.24, 5.38], [4.11, 5.81, 3.03], [2.23, 8.95, 8.9], [3.59, 2.93, 5.52], [5.77, 7.84, 4.2], [4.22, 9.78, 6.12], [6.2, 3.91, 9.67], [0.31, 10.47, 4.4], [8.18, 2.46, 8.36], [9.85, 1.04, 6.61], [5.12, 7.74, 1.38], [7.78, 6.95, 2.41], [9.75, 7.35, 0.66], [8.02, 10.36, 8.43], [1.33, 2.38, 4.84], [8.24, 3.62, 6.15], [1.03, 6.24, 8.63], [8.83, 4.24, 1.09], [0.3, 3.49, 7.22], [9.03, 7.71, 8.54], [6.17, 1.1, 10.02], [8.79, 9.41, 2.76], [1.67, 8.69, 6.32], [7.25, 4.65, 3.49], [10.28, 6.55, 6.5], [1.76, 0.43, 7.19], [5.38, 5.14, 5.16], [1.38, 1.44, 0.21], [8.0, 10.16, 5.12], [0.73, 9.97, 1.8], [6.78, 8.25, 6.66], [7.17, 6.2, 0.16], [6.08, 6.17, 8.42], [7.75, 6.17, 5.87], [10.38, 9.58, 9.62], [5.8, 4.65, 1.46], [5.59, 3.48, 7.22]], "Zr": [[9.86, 5.53, 10.42], [3.63, 5.16, 6.28], [3.33, 8.2, 10.51], [4.5, 2.83, 9.07]]}}, "density": {"method": "The volume that VASP's r²SCAN+rVV10 gave after the learned potential's quench.", "known_error": "It was 4% from the measured density (root mean square) in 45 oxide glasses and dense films.", "g_per_cm3": 4.53}, "thermal_conductivity": {"method": "Calculated by the harmonic theory of Allen and Feldman, in r²SCAN+rVV10 without spin, by our plane-wave PAW DFT code. That relaxed the cell's atoms again at its volume, to 0.003 eV/Å, and found its force constants by perturbation theory, at 500 eV and Γ. They were interpolated to 4×4×4 wavevectors, with the long-ranged forces of the Born charges. A mode's diffusivity sums its couplings to the others by the heat flux, and we gave that sum's delta function a Gaussian's standard deviation of 1.4 meV, which is four spacings of the lower half of the modes. The modes have Bose–Einstein statistics, and the structure is frozen at every temperature. Anharmonicity, the long free paths of sound waves, any electrons' heat and a film's interfaces are left out.", "known_error": "It usually reads low, and it failed its check on films. For about 55 bulk oxide glasses at room temperature, it gave a median 0.8 of the measured value, and 0.65 to 1.1 for eight in ten. About a quarter of those were measured as diffusivities, which we multiplied by our own heat capacities. For 19 oxide and nitride films the median was 0.8 too, but that range was 0.5 to 1.6, and it predicted the changes between one laboratory's films no better than assuming none. In–Zn and In–Ga–Zn oxides read 0.45 to 0.75, and no oxide of Hf or Zr could be checked. Other temperatures are nearly unchecked, and the cold values can be much lower still, as Si₃N₄'s was at 100 K.", "at_300_k_w_per_m_k": 1.09, "along_x_y_and_z_at_300_k_w_per_m_k": [1.12, 1.11, 1.02], "by_temperature_w_per_m_k": {"100 K": 0.425, "150 K": 0.66, "200 K": 0.844, "250 K": 0.983, "300 K": 1.09, "400 K": 1.22, "500 K": 1.3, "600 K": 1.34}}, "dielectric_response": {"method": "Perturbation theory in r²SCAN+rVV10 by our DFT code, on a shifted 2×2×2 mesh, with the ions' part from the harmonic modes at Γ. One soft mode can dominate that part in a cell.", "known_error": "These weren't themselves checked against measurements. In 356 oxide cells both constants were a median 2% above those of a method in VASP, whose static constant erred by about 25% against measured oxides. That one was 1.6 to 1.8 times too high for five of nine films with much La or Zr, and only 0.4 to 0.6 of the four highest measured constants, those of Nb₂O₅, SrTa₂O₆, LaLuO₃ and a bismuth borate.", "electronic_dielectric_constant": 3.97, "static_dielectric_constant": 12.9, "mean_born_charges_e": {"Al": 2.76, "Hf": 4.58, "N": -2.59, "O": -2.16, "Zr": 4.39}}, "run_times": ["r²SCAN+rVV10 relaxation, perturbation theory with a field and Allen–Feldman sums in our DFT code (104 atoms): 505 s on 16 vCPUs (AMD EPYC)."]}